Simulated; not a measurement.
{"formula": "La2Pt3AuAs4", "space_group": "P-4m2", "property": "electric field gradients and quadrupole couplings", "method": {"name": "r²SCAN", "program": "dft", "known_error": "These runs use's own PAW data, which differ from the ground state's."}, "notes": ["The gradients are for atoms at rest. Vzz is the tensor's principal value of largest size. A coupling is the size of eQVzz/h, for the isotope's tabulated quadrupole moment Q (Stone, IAEA, INDC(NDS)-0833, 2021). A site's number counts its element's sites in the structure's order.", "Spin–orbit coupling is left out, which can move the gradients at and beside Pt and Au. In our tests it moved some heavy elements' by next to nothing, and Bi's in Bi₂Se₃ by over half."], "caution": "Some of these results are doubtful; see the notes after them.", "values": {"sites": {"La": {"Vzz_1e21_V_per_m2": -3.54, "asymmetry": 0.6, "isotope": "139La", "quadrupole_coupling_size_MHz": 17.6, "highest_NQR_line_MHz": 3.63}, "Pt1": {"Vzz_1e21_V_per_m2": null}, "Pt2": {"Vzz_1e21_V_per_m2": null}, "Au": {"Vzz_1e21_V_per_m2": -5.01, "asymmetry": 0.0, "Vzz_axis": "along c", "isotope": "197Au", "quadrupole_coupling_size_MHz": 66.3, "highest_NQR_line_MHz": 33.1}, "As1": {"Vzz_1e21_V_per_m2": -6.36, "asymmetry": 0.0, "isotope": "75As", "quadrupole_coupling_size_MHz": 47.8, "highest_NQR_line_MHz": 23.9}, "As2": {"Vzz_1e21_V_per_m2": -6.85, "asymmetry": 0.0, "isotope": "75As", "quadrupole_coupling_size_MHz": 51.5, "highest_NQR_line_MHz": 25.8}, "As3": {"Vzz_1e21_V_per_m2": 2.33, "asymmetry": 0.59, "isotope": "75As", "quadrupole_coupling_size_MHz": 17.5, "highest_NQR_line_MHz": 9.25}}}, "structure": {"cell": {"a": 4.551, "c": 9.765}, "sites": [["La", "2g", 0, 0.5, 0.2517], ["Pt", "1a", 0, 0, 0], ["Pt", "2g", 0, 0.5, 0.6118], ["Au", "1b", 0.5, 0.5, 0], ["As", "1c", 0.5, 0.5, 0.5], ["As", "1d", 0, 0, 0.5], ["As", "2g", 0, 0.5, 0.8657]], "relaxed_in": "r²SCAN", "starting_structure": "a calculated one from the Alexandria database"}, "ground_state": {"method": "r²SCAN", "program": "dft", "energy_above_hull_meV_per_atom": 109, "magnetic_order": "none"}, "notes_on_the_results": {"notes": ["In 10²¹ V/m², Vzz comes out as −5.25 (asymmetry 0.00) at Pt1 and −4.9 (asymmetry 0.57) at Pt2. That isn't given as a value, since it's what is left of large parts that cancel, on which our codes have disagreed.", "By Löwdin's projections in the DFT code, Au's d orbitals hold 9.61 electrons, and dxy + dx²−y² − (dxz + dyz)/2 − dz² is +0.03, with z along the axis of Vzz. These counts move charge from anions to cations, so they compare only between sites with like neighbours, and to about 0.03 electron. A positive imbalance makes Vzz more positive, but uneven p orbitals, which aren't counted, often outweigh it.", "The gradient at Au is less sure than the known error says. Those of linear gold(I) were 11 to 38% too small, and those of square-planar gold(III) up to 1.9 mm/s off, most of all where the measured one is near zero.", "At La, As1, As2 and As3, a coarser mesh of k-points may change the gradient by up to a quarter, or by 0.04 × 10²¹ V/m² where it is small."]}, "run_times": {"this_property": ["r²SCAN single point with electric field gradients (10 atoms, 1,960 k-points): 2.9 min on 4 vCPUs (Intel Xeon).", "r²SCAN single point with electric field gradients on a coarser k-mesh as a check (10 atoms, 968 k-points): 2.2 min on 4 vCPUs (Intel Xeon).", "r²SCAN single point (10 atoms, 432 k-points): 57 s on 4 vCPUs (Intel Xeon).", "Together these used 24 vCPU-minutes."]}}